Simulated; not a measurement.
{"formula": "CdAl4S7", "space_group": "Pmn2_1", "property": "Bader charges", "method": {"name": "r²SCAN+rVV10, with Bader's analysis of the density", "program": "our DFT code", "known_error": "In our tests on over 100 crystals, our DFT code's and VASP's mean charges of an element differed by 0.01 e in the median, and by about 0.3 e at most, in perchlorates, where our DFT code's match a calculation with all the electrons."}, "notes": ["Sites are numbered by element in the order of the structure's list, and are given only where an element's atoms differ by 0.05 e or more.", "A Bader charge is not an oxidation state: in a salt it's usually smaller, and in an alloy it also counts how the atoms share the space.", "Our own script averages the atoms' charges, and gives any maximum of the density on a bond between two like atoms of a non-metal or metalloid to those atoms.", "The remaining notes are on the crystal's structure and ground state.", "The gap in r²SCAN+rVV10 is typically 20 to 30% too narrow, by our tests."], "structure": {"cell": {"a": 15.291, "b": 6.458, "c": 6.088}, "sites": [["Cd", "2a", 0, 0.1551, 0], ["Al", "4b", 0.125, 0.6701, 0.0885], ["Al", "4b", 0.2429, 0.8281, 0.5597], ["S", "2a", 0, 0.7832, 0.9252], ["S", "4b", 0.119, 0.6999, 0.4455], ["S", "4b", 0.1371, 0.3465, 0.9447], ["S", "4b", 0.2426, 0.8386, 0.9378]], "relaxed_in": "r²SCAN+rVV10", "starting_structure": "a calculated one from the Alexandria database"}, "values": {"mean_charges_e": {"Cd": 0.94, "Al": 2.35, "S": -1.48}, "charges_of_unlike_sites_e": {"S1": -1.34, "S2": -1.52, "S3": -1.37, "S4": -1.6}, "mean_basin_volumes_Å3": {"Cd": 24.1, "Al": 5.2, "S": 34.2}}, "ground_state": {"method": "r²SCAN+rVV10", "program": "our DFT code", "energy_above_hull_meV_per_atom": 89, "magnetic_order": "none"}, "notes_on_the_results": {"notes": ["The basins leave out 5% of the cell, where the density is under 0.001 electrons per bohr³."]}, "run_times": {"this_property": ["Our DFT code, r²SCAN+rVV10 single point with Bader charges (24 atoms, 60 k-points): 32 s on 16 vCPUs (Intel Xeon)."]}}